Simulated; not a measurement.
{"material": "amorphous Nb₀.₈Hf₀.₂O₁.₇₅N₀.₄₄ on GaN", "family": "amorphous insulators on GaN and silicon carbide", "design": {"channel": "GaN", "host": "Nb", "guest": "Hf", "share": 0.2, "nitrogen": 0.2}, "what": "one periodic stack of amorphous Nb₀.₈Hf₀.₂O₁.₇₅N₀.₄₄ and GaN(0001), with two interfaces", "formula": "Ga120Hf7Nb27H18N137O65", "method": "Quenched from the melt with the learned potential PET-MAD, and partly relaxed in r²SCAN with the channel's inner planes held. The barriers use this stack's line-up, HSE06 edges for the channel, and dielectric-dependent PBE0 edges for the vibrating glass. The channel is two mirrored halves, whose backs are capped with hydrogen and face each other across a gap.", "check_against_measurements": {"summary": "Barriers for holes were compared with 18 photoemission values from three groups, mostly of simple oxides on GaN. A change of insulator within one group's values was 0.63 eV off, against 1.03 eV for predicting no change, but among the metal oxides alone it was hardly better than predicting no change. Barriers for electrons failed the same check (1.6 eV off, no better than no change), and oxynitrides, the interface's own dipole and the other properties are unchecked.", "properties": {"barrier for holes": {"bar": "missed, with an error in a change of 0.63 eV, where 0.5 was allowed and predicting no change gives 1.03", "least_change_taken_as_resolved": "0.65 eV"}}, "failed": {"barrier for electrons": "an error in a change of 1.63 eV, against a bar of 0.50 and 1.60 for predicting no change"}}, "known_limit": "Against 12 measured cases on GaN and SiC, ten of this method's conduction edges were within about 0.8 eV, as often high as low. MgO's was about 3 eV too low, and that of an oxide of Al and Ti 1.5 eV too high. So a change in the barrier for electrons between insulators was no better than predicting none.", "caveats": ["By our own rule, a cell is partly crystallised if its cations' strongest Bragg peak is over half a perfect crystal's. Glassy ones have 0.15 to 0.4 of it, and some lie between.", "The hybrid's gaps of these glasses can miss those of real films by about 2 eV either way. Silica's is 9.9 eV against a measured 8.9 (Afanas'ev and Stesmans, 2000), and MgO's barriers on GaN are 2.3 eV for holes and 0.1 for electrons, against a measured 1.2 and 2.8 (Supardan and colleagues, 2019)."], "quench_ps": 13.8, "partly_crystallised": false, "strongest_bragg_peak_of_the_cations": 0.302, "barriers_ev": {"electrons": 0.201, "holes": 0.432}, "r2scan_gap_at_one_k_point_ev": 1.757, "largest_force_left_ev_angstrom": 0.102, "structure_from_learned_potential": {"lattice_angstrom": [[9.567, 5.524, 0.0], [-9.567, 5.524, 0.0], [0.0, 0.0, 46.569]], "sites_fractional": [["Ga", 0.9961, 0.5022, 0.6048], ["Ga", 0.1668, 0.8369, 0.6035], ["Ga", 0.0038, 0.0058, 0.6028], ["Ga", 0.1675, 0.3381, 0.6028], ["Ga", 0.3311, 0.67, 0.6026], ["Ga", 0.3372, 0.1725, 0.6021], ["Ga", 0.497, 0.5036, 0.6027], ["Ga", 0.6659, 0.8363, 0.6013], ["Ga", 0.5029, 0.0056, 0.6012], ["Ga", 0.6668, 0.3378, 0.6003], ["Ga", 0.8305, 0.667, 0.6025], ["Ga", 0.8323, 0.1696, 0.6023], ["N", 0.1636, 0.6695, 0.5899], ["N", 0.3332, 0.0025, 0.5888], ["N", 0.1696, 0.172, 0.589], ["N", 0.3315, 0.5045, 0.588], ["N", 0.4984, 0.836, 0.5889], ["N", 0.4984, 0.3387, 0.588], ["N", 0.6659, 0.6696, 0.5885], ["N", 0.8362, 0.0032, 0.589], ["N", 0.6688, 0.1706, 0.5874], ["N", 0.8339, 0.5044, 0.5878], ["N", 0.999, 0.8356, 0.5899], ["N", 0.9995, 0.3366, 0.5899], ["Ga", 0.1658, 0.6667, 0.5475], ["Ga", 0.3331, 0.0001, 0.5468], ["Ga", 0.1674, 0.1678, 0.5469], ["Ga", 0.3333, 0.5005, 0.5467], ["Ga", 0.4994, 0.8332, 0.5467], ["Ga", 0.4995, 0.3342, 0.5465], ["Ga", 0.6665, 0.6665, 0.5468], ["Ga", 0.8341, 0.0006, 0.5469], ["Ga", 0.6673, 0.1671, 0.5461], ["Ga", 0.834, 0.5008, 0.5466], ["Ga", 0.9997, 0.8333, 0.5473], ["Ga", 0.0001, 0.3343, 0.5474], ["N", 0.0, 0.5, 0.533], ["N", 0.1667, 0.8333, 0.533], ["N", 0.0, 0.0, 0.533], ["N", 0.1667, 0.3333, 0.533], ["N", 0.3333, 0.6667, 0.533], ["N", 0.3333, 0.1667, 0.533], ["N", 0.5, 0.5, 0.533], ["N", 0.6667, 0.8333, 0.533], ["N", 0.5, 0.0, 0.533], ["N", 0.6667, 0.3333, 0.533], ["N", 0.8333, 0.6667, 0.533], ["N", 0.8333, 0.1667, 0.533], ["Ga", 0.0, 0.5, 0.491], ["Ga", 0.1667, 0.8333, 0.491], ["Ga", 0.0, 0.0, 0.491], ["Ga", 0.1667, 0.3333, 0.491], ["Ga", 0.3333, 0.6667, 0.491], ["Ga", 0.3333, 0.1667, 0.491], ["Ga", 0.5, 0.5, 0.491], ["Ga", 0.6667, 0.8333, 0.491], ["Ga", 0.5, 0.0, 0.491], ["Ga", 0.6667, 0.3333, 0.491], ["Ga", 0.8333, 0.6667, 0.491], ["Ga", 0.8333, 0.1667, 0.491], ["N", 0.1667, 0.6667, 0.4772], ["N", 0.3333, 1.0, 0.4772], ["N", 0.1667, 0.1667, 0.4772], ["N", 0.3333, 0.5, 0.4772], ["N", 0.5, 0.8333, 0.4772], ["N", 0.5, 0.3333, 0.4772], ["N", 0.6667, 0.6667, 0.4772], ["N", 0.8333, 1.0, 0.4772], ["N", 0.6667, 0.1667, 0.4772], ["N", 0.8333, 0.5, 0.4772], ["N", 0.0, 0.8333, 0.4772], ["N", 1.0, 0.3333, 0.4772], ["Ga", 0.1667, 0.6667, 0.4352], ["Ga", 0.3333, 1.0, 0.4352], ["Ga", 0.1667, 0.1667, 0.4352], ["Ga", 0.3333, 0.5, 0.4352], ["Ga", 0.5, 0.8333, 0.4352], ["Ga", 0.5, 0.3333, 0.4352], ["Ga", 0.6667, 0.6667, 0.4352], ["Ga", 0.8333, 1.0, 0.4352], ["Ga", 0.6667, 0.1667, 0.4352], ["Ga", 0.8333, 0.5, 0.4352], ["Ga", 0.0, 0.8333, 0.4352], ["Ga", 1.0, 0.3333, 0.4352], ["N", 0.0, 0.5, 0.4214], ["N", 0.1667, 0.8333, 0.4214], ["N", 0.0, 0.0, 0.4214], ["N", 0.1667, 0.3333, 0.4214], ["N", 0.3333, 0.6667, 0.4214], ["N", 0.3333, 0.1667, 0.4214], ["N", 0.5, 0.5, 0.4214], ["N", 0.6667, 0.8333, 0.4214], ["N", 0.5, 0.0, 0.4214], ["N", 0.6667, 0.3333, 0.4214], ["N", 0.8333, 0.6667, 0.4214], ["N", 0.8333, 0.1667, 0.4214], ["Ga", 0.0, 0.5, 0.3794], ["Ga", 0.1667, 0.8333, 0.3794], ["Ga", 0.0, 0.0, 0.3794], ["Ga", 0.1667, 0.3333, 0.3794], ["Ga", 0.3333, 0.6667, 0.3794], ["Ga", 0.3333, 0.1667, 0.3794], ["Ga", 0.5, 0.5, 0.3794], ["Ga", 0.6667, 0.8333, 0.3794], ["Ga", 0.5, 0.0, 0.3794], ["Ga", 0.6667, 0.3333, 0.3794], ["Ga", 0.8333, 0.6667, 0.3794], ["Ga", 0.8333, 0.1667, 0.3794], ["N", 0.1667, 0.6667, 0.3657], ["N", 0.3333, 1.0, 0.3657], ["N", 0.1667, 0.1667, 0.3657], ["N", 0.3333, 0.5, 0.3657], ["N", 0.5, 0.8333, 0.3657], ["N", 0.5, 0.3333, 0.3657], ["N", 0.6667, 0.6667, 0.3657], ["N", 0.8333, 1.0, 0.3657], ["N", 0.6667, 0.1667, 0.3657], ["N", 0.8333, 0.5, 0.3657], ["N", 0.0, 0.8333, 0.3657], ["N", 1.0, 0.3333, 0.3657], ["H", 0.3333, 1.0, 0.3438], ["H", 0.1667, 0.1667, 0.3438], ["H", 0.3333, 0.5, 0.3438], ["H", 0.5, 0.8333, 0.3438], ["H", 0.6667, 0.6667, 0.3438], ["H", 0.6667, 0.1667, 0.3438], ["H", 0.8333, 0.5, 0.3438], ["H", 0.0, 0.8333, 0.3438], ["H", 1.0, 0.3333, 0.3438], ["Ga", 0.0021, 0.5038, 0.0015], ["Ga", 0.1684, 0.8393, 0.9993], ["Ga", 0.9972, 0.9965, 0.9998], ["Ga", 0.1629, 0.3345, 0.0008], ["Ga", 0.3357, 0.6712, 0.0023], ["Ga", 0.3326, 0.1735, 0.0016], ["Ga", 0.4966, 0.5028, 0.9977], ["Ga", 0.6623, 0.8321, 0.9991], ["Ga", 0.4976, 0.0063, 0.001], ["Ga", 0.6708, 0.337, 0.0], ["Ga", 0.8343, 0.6657, 0.0001], ["Ga", 0.8326, 0.1663, 0.0018], ["N", 0.1684, 0.6728, 0.0141], ["N", 0.3307, 0.0047, 0.0148], ["N", 0.1608, 0.1663, 0.014], ["N", 0.3309, 0.5007, 0.0142], ["N", 0.5013, 0.8407, 0.0141], ["N", 0.5038, 0.3397, 0.013], ["N", 0.6658, 0.6661, 0.0125], ["N", 0.8302, 0.9963, 0.0133], ["N", 0.6669, 0.1688, 0.0139], ["N", 0.8354, 0.502, 0.0147], ["N", 0.0003, 0.8326, 0.014], ["N", 0.9987, 0.3355, 0.0145], ["Ga", 0.1668, 0.6679, 0.0559], ["Ga", 0.3325, 0.0, 0.0561], ["Ga", 0.1654, 0.1661, 0.0558], ["Ga", 0.3334, 0.4997, 0.0559], ["Ga", 0.5009, 0.8348, 0.0559], ["Ga", 0.5012, 0.335, 0.0553], ["Ga", 0.6664, 0.6662, 0.055], ["Ga", 0.8329, 0.9987, 0.0555], ["Ga", 0.6666, 0.1672, 0.0559], ["Ga", 0.8336, 0.5004, 0.0561], ["Ga", 0.0003, 0.8331, 0.0557], ["Ga", 0.0003, 0.3339, 0.0562], ["N", 0.0, 0.5, 0.0695], ["N", 0.1667, 0.8333, 0.0695], ["N", 0.0, 0.0, 0.0695], ["N", 0.1667, 0.3333, 0.0695], ["N", 0.3333, 0.6667, 0.0695], ["N", 0.3333, 0.1667, 0.0695], ["N", 0.5, 0.5, 0.0695], ["N", 0.6667, 0.8333, 0.0695], ["N", 0.5, 0.0, 0.0695], ["N", 0.6667, 0.3333, 0.0695], ["N", 0.8333, 0.6667, 0.0695], ["N", 0.8333, 0.1667, 0.0695], ["Ga", 0.0, 0.5, 0.1115], ["Ga", 0.1667, 0.8333, 0.1115], ["Ga", 0.0, 0.0, 0.1115], ["Ga", 0.1667, 0.3333, 0.1115], ["Ga", 0.3333, 0.6667, 0.1115], ["Ga", 0.3333, 0.1667, 0.1115], ["Ga", 0.5, 0.5, 0.1115], ["Ga", 0.6667, 0.8333, 0.1115], ["Ga", 0.5, 0.0, 0.1115], ["Ga", 0.6667, 0.3333, 0.1115], ["Ga", 0.8333, 0.6667, 0.1115], ["Ga", 0.8333, 0.1667, 0.1115], ["N", 0.1667, 0.6667, 0.1253], ["N", 0.3333, 1.0, 0.1253], ["N", 0.1667, 0.1667, 0.1253], ["N", 0.3333, 0.5, 0.1253], ["N", 0.5, 0.8333, 0.1253], ["N", 0.5, 0.3333, 0.1253], ["N", 0.6667, 0.6667, 0.1253], ["N", 0.8333, 1.0, 0.1253], ["N", 0.6667, 0.1667, 0.1253], ["N", 0.8333, 0.5, 0.1253], ["N", 0.0, 0.8333, 0.1253], ["N", 1.0, 0.3333, 0.1253], ["Ga", 0.1667, 0.6667, 0.1673], ["Ga", 0.3333, 1.0, 0.1673], ["Ga", 0.1667, 0.1667, 0.1673], ["Ga", 0.3333, 0.5, 0.1673], ["Ga", 0.5, 0.8333, 0.1673], ["Ga", 0.5, 0.3333, 0.1673], ["Ga", 0.6667, 0.6667, 0.1673], ["Ga", 0.8333, 1.0, 0.1673], ["Ga", 0.6667, 0.1667, 0.1673], ["Ga", 0.8333, 0.5, 0.1673], ["Ga", 0.0, 0.8333, 0.1673], ["Ga", 1.0, 0.3333, 0.1673], ["N", 0.0, 0.5, 0.1811], ["N", 0.1667, 0.8333, 0.1811], ["N", 0.0, 0.0, 0.1811], ["N", 0.1667, 0.3333, 0.1811], ["N", 0.3333, 0.6667, 0.1811], ["N", 0.3333, 0.1667, 0.1811], ["N", 0.5, 0.5, 0.1811], ["N", 0.6667, 0.8333, 0.1811], ["N", 0.5, 0.0, 0.1811], ["N", 0.6667, 0.3333, 0.1811], ["N", 0.8333, 0.6667, 0.1811], ["N", 0.8333, 0.1667, 0.1811], ["Ga", 0.0, 0.5, 0.2231], ["Ga", 0.1667, 0.8333, 0.2231], ["Ga", 0.0, 0.0, 0.2231], ["Ga", 0.1667, 0.3333, 0.2231], ["Ga", 0.3333, 0.6667, 0.2231], ["Ga", 0.3333, 0.1667, 0.2231], ["Ga", 0.5, 0.5, 0.2231], ["Ga", 0.6667, 0.8333, 0.2231], ["Ga", 0.5, 0.0, 0.2231], ["Ga", 0.6667, 0.3333, 0.2231], ["Ga", 0.8333, 0.6667, 0.2231], ["Ga", 0.8333, 0.1667, 0.2231], ["N", 0.1667, 0.6667, 0.2368], ["N", 0.3333, 1.0, 0.2368], ["N", 0.1667, 0.1667, 0.2368], ["N", 0.3333, 0.5, 0.2368], ["N", 0.5, 0.8333, 0.2368], ["N", 0.5, 0.3333, 0.2368], ["N", 0.6667, 0.6667, 0.2368], ["N", 0.8333, 1.0, 0.2368], ["N", 0.6667, 0.1667, 0.2368], ["N", 0.8333, 0.5, 0.2368], ["N", 0.0, 0.8333, 0.2368], ["N", 1.0, 0.3333, 0.2368], ["H", 0.3333, 1.0, 0.2587], ["H", 0.1667, 0.1667, 0.2587], ["H", 0.3333, 0.5, 0.2587], ["H", 0.5, 0.8333, 0.2587], ["H", 0.6667, 0.6667, 0.2587], ["H", 0.6667, 0.1667, 0.2587], ["H", 0.8333, 0.5, 0.2587], ["H", 0.0, 0.8333, 0.2587], ["H", 1.0, 0.3333, 0.2587], ["O", 0.9102, 0.5681, 0.7042], ["N", 0.7001, 0.7096, 0.7922], ["O", 0.0444, 0.9108, 0.6964], ["O", 0.9611, 0.4991, 0.6429], ["O", 0.3909, 0.9939, 0.9065], ["N", 0.2162, 0.109, 0.8512], ["Nb", 0.526, 0.174, 0.662], ["Nb", 0.3342, 0.0394, 0.9408], ["N", 0.1868, 0.2479, 0.8064], ["Nb", 0.6273, 0.419, 0.7261], ["O", 0.89, 0.1028, 0.695], ["N", 0.3024, 0.6477, 0.9085], ["Nb", 0.5807, 0.484, 0.882], ["O", 0.4562, 0.2467, 0.7406], ["N", 0.4528, 0.5047, 0.9577], ["N", 0.5489, 0.528, 0.739], ["O", 0.6693, 0.8427, 0.6414], ["Nb", 0.3165, 0.3351, 0.938], ["O", 0.3293, 0.5949, 0.7718], ["Nb", 0.7893, 0.9148, 0.8867], ["O", 0.2562, 0.4801, 0.702], ["O", 0.5461, 0.3424, 0.8031], ["O", 0.282, 0.362, 0.7475], ["Hf", 0.4158, 0.927, 0.7153], ["O", 0.1206, 0.9567, 0.9054], ["Nb", 0.3596, 0.2666, 0.8228], ["O", 0.4524, 0.5062, 0.905], ["O", 0.8609, 0.657, 0.9605], ["O", 0.5248, 0.0301, 0.6406], ["N", 0.9189, 0.0699, 0.9086], ["Hf", 0.2172, 0.4509, 0.8015], ["O", 0.9458, 0.9457, 0.8618], ["O", 0.2235, 0.7717, 0.7149], ["O", 0.203, 0.9774, 0.7453], ["O", 0.4762, 0.3307, 0.8588], ["O", 0.609, 0.7982, 0.9048], ["O", 0.9092, 0.8112, 0.7439], ["N", 0.4874, 0.5286, 0.6427], ["O", 0.3142, 0.1996, 0.9072], ["O", 0.6573, 0.1534, 0.8074], ["Nb", 0.6409, 0.5533, 0.8156], ["Hf", 0.5594, 0.1988, 0.7764], ["N", 0.736, 0.3804, 0.7578], ["O", 0.7053, 0.4606, 0.9058], ["O", 0.3453, 0.1091, 0.7968], ["Nb", 0.9709, 0.8155, 0.9348], ["O", 0.4758, 0.0465, 0.9627], ["Hf", 0.2863, 0.9805, 0.8712], ["O", 0.353, 0.1626, 0.643], ["O", 0.2551, 0.7981, 0.7954], ["O", 0.8763, 0.0189, 0.8049], ["O", 0.1903, 0.3633, 0.6421], ["O", 0.0564, 0.0985, 0.7415], ["Nb", 0.1781, 0.0137, 0.6645], ["Nb", 0.2886, 0.6762, 0.8678], ["O", 0.6128, 0.794, 0.9608], ["O", 0.0427, 0.9181, 0.7982], ["Nb", 0.8447, 0.871, 0.7774], ["Nb", 0.9024, 0.4972, 0.7806], ["O", 0.8576, 0.1657, 0.963], ["Nb", 0.1165, 0.1255, 0.8886], ["O", 0.1507, 0.3225, 0.9602], ["O", 0.6454, 0.29, 0.6946], ["O", 0.0504, 0.033, 0.6422], ["N", 0.4548, 0.9924, 0.758], ["O", 0.0189, 0.6674, 0.763], ["O", 0.5944, 0.9963, 0.6912], ["Hf", 0.1782, 0.6749, 0.9383], ["O", 0.0255, 0.4309, 0.7915], ["Nb", 0.9051, 0.968, 0.7167], ["O", 0.3607, 0.0413, 0.6898], ["O", 0.4589, 0.8049, 0.857], ["O", 0.004, 0.6564, 0.9178], ["N", 0.6659, 0.5346, 0.6912], ["O", 0.1579, 0.2982, 0.9091], ["O", 0.3396, 0.6867, 0.9626], ["N", 0.5519, 0.8658, 0.8028], ["O", 0.4473, 0.0327, 0.8459], ["Nb", 0.3222, 0.5192, 0.6622], ["O", 0.026, 0.5188, 0.9616], ["O", 0.8125, 0.1395, 0.6418], ["O", 0.1927, 0.7777, 0.8649], ["O", 0.7683, 0.8444, 0.6884], ["O", 0.8021, 0.6463, 0.6427], ["Nb", 0.9725, 0.2426, 0.9318], ["N", 0.9034, 0.3504, 0.916], ["Nb", 0.844, 0.4675, 0.9327], ["Nb", 0.2507, 0.195, 0.7322], ["O", 0.4962, 0.6457, 0.6913], ["O", 0.4229, 0.4687, 0.8169], ["O", 0.8156, 0.5369, 0.8108], ["O", 0.8325, 0.7825, 0.909], ["O", 0.1725, 0.8712, 0.6433], ["Nb", 0.6476, 0.6542, 0.6665], ["O", 0.7251, 0.0055, 0.8595], ["O", 0.7214, 0.3613, 0.9617], ["O", 0.7775, 0.9403, 0.7475], ["O", 0.4618, 0.7723, 0.735], ["N", 0.6473, 0.3286, 0.64], ["Nb", 0.2075, 0.9317, 0.7827], ["N", 0.325, 0.1958, 0.9613], ["O", 0.3146, 0.6609, 0.6428], ["N", 0.1865, 0.8575, 0.9566], ["O", 0.0443, 0.2083, 0.8576], ["N", 0.6709, 0.622, 0.8537], ["Hf", 0.8064, 0.4824, 0.6662], ["Nb", 0.4797, 0.6753, 0.9341], ["Nb", 0.5905, 0.9967, 0.8327], ["O", 0.9815, 0.9497, 0.9607], ["Nb", 0.7339, 0.9986, 0.6684], ["O", 0.2232, 0.5313, 0.8396], ["Nb", 0.4037, 0.5671, 0.7303], ["Nb", 0.0368, 0.0927, 0.8284], ["O", 0.2391, 0.1978, 0.6941], ["Nb", 0.4196, 0.8118, 0.7749], ["Hf", 0.0369, 0.7461, 0.7214]]}, "structure_after_r2scan": {"lattice_angstrom": [[9.567, 5.524, 0.0], [-9.567, 5.524, 0.0], [0.0, 0.0, 46.569]], "sites_fractional": [["Ga", 0.9967, 0.4988, 0.6042], ["Ga", 0.1672, 0.8335, 0.6029], ["Ga", 0.0044, 0.0021, 0.6031], ["Ga", 0.1677, 0.3346, 0.6025], ["Ga", 0.3313, 0.6664, 0.6029], ["Ga", 0.3369, 0.1686, 0.6023], ["Ga", 0.4969, 0.5003, 0.6023], ["Ga", 0.667, 0.8331, 0.6016], ["Ga", 0.5024, 0.0017, 0.6007], ["Ga", 0.6662, 0.3334, 0.6003], ["Ga", 0.8306, 0.663, 0.6025], ["Ga", 0.8322, 0.165, 0.6028], ["N", 0.1645, 0.6663, 0.5897], ["N", 0.3333, 0.9998, 0.5885], ["N", 0.1697, 0.1683, 0.5891], ["N", 0.3315, 0.5017, 0.5878], ["N", 0.4991, 0.8324, 0.589], ["N", 0.4981, 0.3347, 0.588], ["N", 0.6665, 0.6667, 0.5885], ["N", 0.8369, 0.0, 0.5891], ["N", 0.6695, 0.1668, 0.5874], ["N", 0.8334, 0.5006, 0.5878], ["N", 0.9989, 0.8322, 0.5898], ["N", 0.9989, 0.3325, 0.5899], ["Ga", 0.1661, 0.6663, 0.5474], ["Ga", 0.3331, 0.0, 0.5467], ["Ga", 0.1674, 0.1673, 0.547], ["Ga", 0.3332, 0.5003, 0.5467], ["Ga", 0.4995, 0.8326, 0.5468], ["Ga", 0.4994, 0.3337, 0.5465], ["Ga", 0.6667, 0.6663, 0.5468], ["Ga", 0.8342, 0.0003, 0.547], ["Ga", 0.6676, 0.1669, 0.5462], ["Ga", 0.8339, 0.5005, 0.5466], ["Ga", 0.9996, 0.833, 0.5473], ["Ga", 0.9998, 0.3335, 0.5475], ["N", 0.0, 0.5, 0.533], ["N", 0.1667, 0.8333, 0.533], ["N", 0.0, 0.0, 0.533], ["N", 0.1667, 0.3333, 0.533], ["N", 0.3333, 0.6667, 0.533], ["N", 0.3333, 0.1667, 0.533], ["N", 0.5, 0.5, 0.533], ["N", 0.6667, 0.8333, 0.533], ["N", 0.5, 0.0, 0.533], ["N", 0.6667, 0.3333, 0.533], ["N", 0.8333, 0.6667, 0.533], ["N", 0.8333, 0.1667, 0.533], ["Ga", 0.0, 0.5, 0.491], ["Ga", 0.1667, 0.8333, 0.491], ["Ga", 0.0, 0.0, 0.491], ["Ga", 0.1667, 0.3333, 0.491], ["Ga", 0.3333, 0.6667, 0.491], ["Ga", 0.3333, 0.1667, 0.491], ["Ga", 0.5, 0.5, 0.491], ["Ga", 0.6667, 0.8333, 0.491], ["Ga", 0.5, 0.0, 0.491], ["Ga", 0.6667, 0.3333, 0.491], ["Ga", 0.8333, 0.6667, 0.491], ["Ga", 0.8333, 0.1667, 0.491], ["N", 0.1667, 0.6667, 0.4772], ["N", 0.3333, 1.0, 0.4772], ["N", 0.1667, 0.1667, 0.4772], ["N", 0.3333, 0.5, 0.4772], ["N", 0.5, 0.8333, 0.4772], ["N", 0.5, 0.3333, 0.4772], ["N", 0.6667, 0.6667, 0.4772], ["N", 0.8333, 1.0, 0.4772], ["N", 0.6667, 0.1667, 0.4772], ["N", 0.8333, 0.5, 0.4772], ["N", 0.0, 0.8333, 0.4772], ["N", 1.0, 0.3333, 0.4772], ["Ga", 0.1667, 0.6667, 0.4352], ["Ga", 0.3333, 1.0, 0.4352], ["Ga", 0.1667, 0.1667, 0.4352], ["Ga", 0.3333, 0.5, 0.4352], ["Ga", 0.5, 0.8333, 0.4352], ["Ga", 0.5, 0.3333, 0.4352], ["Ga", 0.6667, 0.6667, 0.4352], ["Ga", 0.8333, 1.0, 0.4352], ["Ga", 0.6667, 0.1667, 0.4352], ["Ga", 0.8333, 0.5, 0.4352], ["Ga", 0.0, 0.8333, 0.4352], ["Ga", 1.0, 0.3333, 0.4352], ["N", 0.0, 0.5, 0.4214], ["N", 0.1667, 0.8333, 0.4214], ["N", 0.0, 0.0, 0.4214], ["N", 0.1667, 0.3333, 0.4214], ["N", 0.3333, 0.6667, 0.4214], ["N", 0.3333, 0.1667, 0.4214], ["N", 0.5, 0.5, 0.4214], ["N", 0.6667, 0.8333, 0.4214], ["N", 0.5, 0.0, 0.4214], ["N", 0.6667, 0.3333, 0.4214], ["N", 0.8333, 0.6667, 0.4214], ["N", 0.8333, 0.1667, 0.4214], ["Ga", 0.0, 0.5, 0.3794], ["Ga", 0.1667, 0.8333, 0.3794], ["Ga", 0.0, 0.0, 0.3794], ["Ga", 0.1667, 0.3333, 0.3794], ["Ga", 0.3333, 0.6667, 0.3794], ["Ga", 0.3333, 0.1667, 0.3794], ["Ga", 0.5, 0.5, 0.3794], ["Ga", 0.6667, 0.8333, 0.3794], ["Ga", 0.5, 0.0, 0.3794], ["Ga", 0.6667, 0.3333, 0.3794], ["Ga", 0.8333, 0.6667, 0.3794], ["Ga", 0.8333, 0.1667, 0.3794], ["N", 0.1667, 0.6667, 0.3657], ["N", 0.3333, 1.0, 0.3657], ["N", 0.1667, 0.1667, 0.3657], ["N", 0.3333, 0.5, 0.3657], ["N", 0.5, 0.8333, 0.3657], ["N", 0.5, 0.3333, 0.3657], ["N", 0.6667, 0.6667, 0.3657], ["N", 0.8333, 1.0, 0.3657], ["N", 0.6667, 0.1667, 0.3657], ["N", 0.8333, 0.5, 0.3657], ["N", 0.0, 0.8333, 0.3657], ["N", 1.0, 0.3333, 0.3657], ["H", 0.3333, 1.0, 0.3438], ["H", 0.1667, 0.1667, 0.3438], ["H", 0.3333, 0.5, 0.3438], ["H", 0.5, 0.8333, 0.3438], ["H", 0.6667, 0.6667, 0.3438], ["H", 0.6667, 0.1667, 0.3438], ["H", 0.8333, 0.5, 0.3438], ["H", 0.0, 0.8333, 0.3438], ["H", 1.0, 0.3333, 0.3438], ["Ga", 0.0021, 0.5004, 0.0015], ["Ga", 0.1695, 0.8361, 0.9991], ["Ga", 0.9981, 0.9939, 0.9993], ["Ga", 0.1635, 0.3318, 0.0005], ["Ga", 0.3364, 0.6685, 0.0023], ["Ga", 0.3333, 0.1714, 0.0006], ["Ga", 0.4969, 0.5003, 0.9975], ["Ga", 0.6627, 0.8295, 0.9989], ["Ga", 0.4995, 0.0034, 0.0012], ["Ga", 0.6719, 0.3351, 0.9999], ["Ga", 0.8358, 0.6638, 0.9999], ["Ga", 0.8335, 0.1639, 0.0016], ["N", 0.1688, 0.6698, 0.014], ["N", 0.332, 0.0031, 0.0143], ["N", 0.1622, 0.1641, 0.0136], ["N", 0.3314, 0.4982, 0.0141], ["N", 0.502, 0.8377, 0.0143], ["N", 0.5042, 0.3372, 0.0127], ["N", 0.6667, 0.6638, 0.0124], ["N", 0.8313, 0.9937, 0.0132], ["N", 0.6682, 0.1672, 0.014], ["N", 0.8362, 0.5, 0.0147], ["N", 0.0017, 0.8307, 0.0139], ["N", 0.9996, 0.3328, 0.0144], ["Ga", 0.1668, 0.6677, 0.0559], ["Ga", 0.3325, 0.0001, 0.0559], ["Ga", 0.1656, 0.1659, 0.0556], ["Ga", 0.3333, 0.4993, 0.0558], ["Ga", 0.5009, 0.8345, 0.056], ["Ga", 0.501, 0.3346, 0.0551], ["Ga", 0.6665, 0.6659, 0.0549], ["Ga", 0.833, 0.9983, 0.0554], ["Ga", 0.6668, 0.1671, 0.0559], ["Ga", 0.8336, 0.5003, 0.056], ["Ga", 0.0005, 0.8329, 0.0555], ["Ga", 0.0004, 0.3336, 0.0561], ["N", 0.0, 0.5, 0.0695], ["N", 0.1667, 0.8333, 0.0695], ["N", 0.0, 0.0, 0.0695], ["N", 0.1667, 0.3333, 0.0695], ["N", 0.3333, 0.6667, 0.0695], ["N", 0.3333, 0.1667, 0.0695], ["N", 0.5, 0.5, 0.0695], ["N", 0.6667, 0.8333, 0.0695], ["N", 0.5, 0.0, 0.0695], ["N", 0.6667, 0.3333, 0.0695], ["N", 0.8333, 0.6667, 0.0695], ["N", 0.8333, 0.1667, 0.0695], ["Ga", 0.0, 0.5, 0.1115], ["Ga", 0.1667, 0.8333, 0.1115], ["Ga", 0.0, 0.0, 0.1115], ["Ga", 0.1667, 0.3333, 0.1115], ["Ga", 0.3333, 0.6667, 0.1115], ["Ga", 0.3333, 0.1667, 0.1115], ["Ga", 0.5, 0.5, 0.1115], ["Ga", 0.6667, 0.8333, 0.1115], ["Ga", 0.5, 0.0, 0.1115], ["Ga", 0.6667, 0.3333, 0.1115], ["Ga", 0.8333, 0.6667, 0.1115], ["Ga", 0.8333, 0.1667, 0.1115], ["N", 0.1667, 0.6667, 0.1253], ["N", 0.3333, 1.0, 0.1253], ["N", 0.1667, 0.1667, 0.1253], ["N", 0.3333, 0.5, 0.1253], ["N", 0.5, 0.8333, 0.1253], ["N", 0.5, 0.3333, 0.1253], ["N", 0.6667, 0.6667, 0.1253], ["N", 0.8333, 1.0, 0.1253], ["N", 0.6667, 0.1667, 0.1253], ["N", 0.8333, 0.5, 0.1253], ["N", 0.0, 0.8333, 0.1253], ["N", 1.0, 0.3333, 0.1253], ["Ga", 0.1667, 0.6667, 0.1673], ["Ga", 0.3333, 1.0, 0.1673], ["Ga", 0.1667, 0.1667, 0.1673], ["Ga", 0.3333, 0.5, 0.1673], ["Ga", 0.5, 0.8333, 0.1673], ["Ga", 0.5, 0.3333, 0.1673], ["Ga", 0.6667, 0.6667, 0.1673], ["Ga", 0.8333, 1.0, 0.1673], ["Ga", 0.6667, 0.1667, 0.1673], ["Ga", 0.8333, 0.5, 0.1673], ["Ga", 0.0, 0.8333, 0.1673], ["Ga", 1.0, 0.3333, 0.1673], ["N", 0.0, 0.5, 0.1811], ["N", 0.1667, 0.8333, 0.1811], ["N", 0.0, 0.0, 0.1811], ["N", 0.1667, 0.3333, 0.1811], ["N", 0.3333, 0.6667, 0.1811], ["N", 0.3333, 0.1667, 0.1811], ["N", 0.5, 0.5, 0.1811], ["N", 0.6667, 0.8333, 0.1811], ["N", 0.5, 0.0, 0.1811], ["N", 0.6667, 0.3333, 0.1811], ["N", 0.8333, 0.6667, 0.1811], ["N", 0.8333, 0.1667, 0.1811], ["Ga", 0.0, 0.5, 0.2231], ["Ga", 0.1667, 0.8333, 0.2231], ["Ga", 0.0, 0.0, 0.2231], ["Ga", 0.1667, 0.3333, 0.2231], ["Ga", 0.3333, 0.6667, 0.2231], ["Ga", 0.3333, 0.1667, 0.2231], ["Ga", 0.5, 0.5, 0.2231], ["Ga", 0.6667, 0.8333, 0.2231], ["Ga", 0.5, 0.0, 0.2231], ["Ga", 0.6667, 0.3333, 0.2231], ["Ga", 0.8333, 0.6667, 0.2231], ["Ga", 0.8333, 0.1667, 0.2231], ["N", 0.1667, 0.6667, 0.2368], ["N", 0.3333, 1.0, 0.2368], ["N", 0.1667, 0.1667, 0.2368], ["N", 0.3333, 0.5, 0.2368], ["N", 0.5, 0.8333, 0.2368], ["N", 0.5, 0.3333, 0.2368], ["N", 0.6667, 0.6667, 0.2368], ["N", 0.8333, 1.0, 0.2368], ["N", 0.6667, 0.1667, 0.2368], ["N", 0.8333, 0.5, 0.2368], ["N", 0.0, 0.8333, 0.2368], ["N", 1.0, 0.3333, 0.2368], ["H", 0.3333, 1.0, 0.2587], ["H", 0.1667, 0.1667, 0.2587], ["H", 0.3333, 0.5, 0.2587], ["H", 0.5, 0.8333, 0.2587], ["H", 0.6667, 0.6667, 0.2587], ["H", 0.6667, 0.1667, 0.2587], ["H", 0.8333, 0.5, 0.2587], ["H", 0.0, 0.8333, 0.2587], ["H", 1.0, 0.3333, 0.2587], ["O", 0.8989, 0.546, 0.7055], ["N", 0.7051, 0.6822, 0.7924], ["O", 0.0437, 0.8897, 0.6961], ["O", 0.9625, 0.4919, 0.6424], ["O", 0.4021, 0.0021, 0.9058], ["N", 0.2197, 0.095, 0.8503], ["Nb", 0.5213, 0.1623, 0.6618], ["Nb", 0.3402, 0.0293, 0.9412], ["N", 0.1889, 0.2287, 0.8055], ["Nb", 0.6369, 0.4055, 0.7254], ["O", 0.8929, 0.0868, 0.6962], ["N", 0.3063, 0.6419, 0.9087], ["Nb", 0.5791, 0.4687, 0.8823], ["O", 0.4624, 0.2305, 0.7403], ["N", 0.456, 0.4974, 0.9572], ["N", 0.5468, 0.5074, 0.7374], ["O", 0.674, 0.8335, 0.6415], ["Nb", 0.3166, 0.3294, 0.9371], ["O", 0.3354, 0.5779, 0.7721], ["Nb", 0.7927, 0.9033, 0.8868], ["O", 0.2569, 0.4627, 0.7016], ["O", 0.5471, 0.3239, 0.8018], ["O", 0.2824, 0.3417, 0.7468], ["Hf", 0.4114, 0.9057, 0.7147], ["O", 0.1314, 0.9558, 0.906], ["Nb", 0.362, 0.2484, 0.8218], ["O", 0.4523, 0.4969, 0.905], ["O", 0.8654, 0.654, 0.9607], ["O", 0.5186, 0.0204, 0.64], ["N", 0.92, 0.063, 0.9083], ["Hf", 0.2231, 0.4347, 0.8018], ["O", 0.9539, 0.9374, 0.8625], ["O", 0.2203, 0.748, 0.7126], ["O", 0.2029, 0.9481, 0.7445], ["O", 0.4886, 0.3202, 0.857], ["O", 0.6122, 0.7862, 0.9043], ["O", 0.9095, 0.7904, 0.7437], ["N", 0.4862, 0.5165, 0.6423], ["O", 0.3165, 0.2088, 0.9042], ["O", 0.6624, 0.1383, 0.8069], ["Nb", 0.6458, 0.5306, 0.8169], ["Hf", 0.5625, 0.1814, 0.7759], ["N", 0.7426, 0.3627, 0.7579], ["O", 0.7091, 0.4527, 0.9058], ["O", 0.3455, 0.0909, 0.7952], ["Nb", 0.9787, 0.8116, 0.9349], ["O", 0.4806, 0.0321, 0.9625], ["Hf", 0.291, 0.9695, 0.8707], ["O", 0.3508, 0.1529, 0.6429], ["O", 0.2573, 0.776, 0.795], ["O", 0.8794, 0.9974, 0.8048], ["O", 0.1895, 0.3548, 0.6417], ["O", 0.0613, 0.0758, 0.7416], ["Nb", 0.1763, 0.9982, 0.6649], ["Nb", 0.2914, 0.6641, 0.8674], ["O", 0.6151, 0.79, 0.9607], ["O", 0.0464, 0.8994, 0.7977], ["Nb", 0.8482, 0.8476, 0.7781], ["Nb", 0.9059, 0.4759, 0.7815], ["O", 0.8586, 0.1605, 0.963], ["Nb", 0.1208, 0.122, 0.8879], ["O", 0.1534, 0.3145, 0.9601], ["O", 0.6403, 0.2736, 0.6947], ["O", 0.0502, 0.0205, 0.6425], ["N", 0.4548, 0.9717, 0.7577], ["O", 0.0197, 0.6461, 0.7632], ["O", 0.5924, 0.978, 0.6907], ["Hf", 0.1788, 0.664, 0.9386], ["O", 0.0307, 0.4113, 0.7914], ["Nb", 0.9062, 0.9488, 0.7178], ["O", 0.3581, 0.0229, 0.6893], ["O", 0.4607, 0.7918, 0.8563], ["O", 0.0064, 0.649, 0.918], ["N", 0.6637, 0.5192, 0.6904], ["O", 0.1544, 0.2935, 0.9089], ["O", 0.3404, 0.6798, 0.9628], ["N", 0.5598, 0.852, 0.8026], ["O", 0.4465, 0.0163, 0.8444], ["Nb", 0.3224, 0.5086, 0.662], ["O", 0.026, 0.5088, 0.9617], ["O", 0.8103, 0.1268, 0.6421], ["O", 0.1965, 0.7663, 0.8644], ["O", 0.7713, 0.8315, 0.6886], ["O", 0.8024, 0.6353, 0.6424], ["Nb", 0.9714, 0.2336, 0.9315], ["N", 0.902, 0.3415, 0.9154], ["Nb", 0.8456, 0.4596, 0.9327], ["Nb", 0.257, 0.1772, 0.7325], ["O", 0.4974, 0.6333, 0.6911], ["O", 0.4252, 0.4496, 0.8164], ["O", 0.8183, 0.5124, 0.812], ["O", 0.8411, 0.7761, 0.9089], ["O", 0.1744, 0.8608, 0.6428], ["Nb", 0.6467, 0.6414, 0.6666], ["O", 0.7303, 0.9903, 0.8585], ["O", 0.7208, 0.3548, 0.9616], ["O", 0.7797, 0.9193, 0.7487], ["O", 0.4596, 0.755, 0.7347], ["N", 0.6468, 0.3179, 0.64], ["Nb", 0.2111, 0.91, 0.7823], ["N", 0.3289, 0.1863, 0.9596], ["O", 0.3165, 0.6524, 0.6429], ["N", 0.1888, 0.8485, 0.9565], ["O", 0.0506, 0.199, 0.8566], ["N", 0.6732, 0.608, 0.8548], ["Hf", 0.8071, 0.4716, 0.6654], ["Nb", 0.4825, 0.6691, 0.9342], ["Nb", 0.5946, 0.9822, 0.8321], ["O", 0.9871, 0.9465, 0.9605], ["Nb", 0.7391, 0.9876, 0.6693], ["O", 0.2296, 0.5187, 0.8396], ["Nb", 0.4028, 0.5491, 0.7301], ["Nb", 0.0404, 0.0767, 0.8281], ["O", 0.2424, 0.1815, 0.6944], ["Nb", 0.4241, 0.7942, 0.7749], ["Hf", 0.036, 0.7242, 0.7217]]}, "definitions": "The barrier for holes is the channel's valence edge less the insulator's, and that for electrons is the insulator's conduction edge less the channel's. By our own rule, the glass's valence edge passes over one filled level for every 20 anions, which in oxides usually puts it 0.2 to 0.7 eV under the highest, and with nitrogen can put it further. Its conduction edge passes over up to as many empty levels that are spread over fewer than ten atoms.", "run_times": ["r²SCAN and HSE06 on the channel's crystal (4 atoms): 11 s on 16 vCPUs (Intel Xeon).", "melt, quench and vibrations of the glass with PET-MAD, 6 runs (99 atoms): 1,753 to 5,155 s each on 4 vCPUs (AMD EPYC).", "r²SCAN relaxation of the glass in the DFT code, 6 runs (99 atoms): 224 to 761 s each on 16 vCPUs (AMD EPYC).", "levels of the glass in the DFT code, once with HSE06 and twice with dielectric-dependent PBE0, 6 runs (99 atoms): 267 to 643 s each on 16 vCPUs (AMD EPYC, Intel Xeon).", "melt and quench of the insulator on the channel with PET-MAD, 10 runs (284 atoms): 908 to 1,603 s each on 16 vCPUs (AMD EPYC).", "r²SCAN relaxation of the stack in the DFT code, 10 runs (374 atoms): 528 to 2,348 s each on 16 vCPUs (Intel Xeon)."]}